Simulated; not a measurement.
{"formula": "Ba2Ca3Bi4", "space_group": "P2_1/c", "property": "effective masses", "method": {"name": "r²SCAN+rVV10 without spin–orbit coupling or phonons, as the bare bands' conductivity masses, averaged over each edge's carriers at 300 K", "program": "The DFT code and BoltzTraP2 26.3.1"}, "notes": ["A carrier's mass is the harmonic mean over directions.", "The distance to the next band is the least at one k-point, among the states within 0.1 eV of the edge.", "Spin–orbit coupling on its heavy atoms can change the masses markedly.", "Coordinates of k are in the reciprocal axes of the conventional cell.", "The remaining notes are on the crystal's structure and ground state.", "The ground state's two gaps alone don't show whether spin–orbit coupling has inverted the bands.", "Without spin–orbit coupling, the gap in r²SCAN+rVV10 of a compound of Pb, Bi or Po can be far wider than the real one, as it is in PbTe and Bi₂Te₃.", "With spin–orbit coupling a gap in r²SCAN+rVV10 is usually too narrow, unless the bands are inverted, so it needn't be nearer the real one than the gap without."], "caution": "Some of these results are doubtful; see the notes after them.", "structure": {"cell": {"a": 8.363, "b": 9.279, "c": 8.704, "beta": 108.44}, "sites": [["Ba", "4e", 0.305, 0.1789, 0.445], ["Ca", "2a", 0, 0, 0], ["Ca", "4e", 0.2331, 0.64, 0.2166], ["Bi", "4e", 0.0165, 0.6469, 0.8401], ["Bi", "4e", 0.4138, 0.5404, 0.6326]], "relaxed_in": "r²SCAN+rVV10", "starting_structure": "a calculated one from the Alexandria database"}, "values": {"electron_mass_mₑ": 0.9, "electron_masses_by_direction_mₑ": {"at 7° from the normal to the bc plane": 0.59, "at 7° from c": 1.1, "along b": 1.4}, "electron_density_of_states_mass_mₑ": 1.2, "effective_density_of_conduction_states_at_300_K_per_cm3": 3.2e+19, "conduction_bottom_at": "near k = (0.25, 0, −0.35)", "distance_to_the_next_conduction_band_eV": 0.08, "hole_mass_mₑ": 0.56, "hole_masses_by_direction_mₑ": {"along b": 0.28, "at 8° from c": 0.73, "at 8° from the normal to the bc plane": 2.9}, "hole_density_of_states_mass_mₑ": 1.0, "effective_density_of_valence_states_at_300_K_per_cm3": 2.7e+19, "valence_top_at": "Γ", "distance_to_the_next_valence_band_eV": 0.0}, "ground_state": {"method": "r²SCAN+rVV10", "program": "dft", "energy_above_hull_meV_per_atom": 0, "magnetic_order": "none"}, "notes_on_the_results": {"notes": ["Spin–orbit coupling may invert these bands, which would make these masses false.", "With spin–orbit coupling the valence top is at the zone-boundary point k = (0.5, 0, 0), so the holes' masses may differ from these."], "on_the_method": {"known_error": "Spin–orbit coupling takes much of this crystal's gap, so these masses can be far off, which our tests don't cover."}}, "run_times": {"this_property": ["r²SCAN+rVV10 single point with band energies, 7 runs (18 atoms, 40 k-points): from 11 s (bands at 2 k-points) to 61 s (bands at 320 k-points) on 16 vCPUs (AMD EPYC), summing to 5.0 min.", "BoltzTraP2, band interpolation and Boltzmann transport (18 atoms, 5 bands, 726 irreducible k-points): 19 s on 4 vCPUs (AMD EPYC).", "Together these used 82 vCPU-minutes."]}}